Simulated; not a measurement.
{"formula": "Ta2Te4O13", "space_group": "P-1", "property": "electric field gradients and quadrupole couplings", "method": {"name": "r²SCAN", "program": "dft", "known_error": "In our tests on 74 crystals, 83 quadrupole couplings of various elements lay typically 10% from the measured ones, and within 25% four times in five, though small ones can be far off."}, "notes": ["The gradients are for atoms at rest. Vzz is the tensor's principal value of largest size. A coupling is the size of eQVzz/h, for the isotope's tabulated quadrupole moment Q (Stone, IAEA, INDC(NDS)-0833, 2021). A site's number counts its element's sites in the structure's order.", "Spin–orbit coupling is left out, which can move the gradients at and beside Ta and Te. In our tests it moved some heavy elements' by next to nothing, and Bi's in Bi₂Se₃ by over half.", "The remaining notes are on the crystal's structure and ground state.", "In a wide-gap oxide of Ti, V, Nb, Ta, Mo or W, the gap in r²SCAN is typically 0 to 15% below the measured edge of absorption, by our tests."], "values": {"sites": {"Ta1": {"Vzz_1e21_V_per_m2": -28.2, "asymmetry": 0.48, "isotope": "181Ta", "quadrupole_coupling_size_MHz": 2162, "highest_NQR_line_MHz": 452}, "Ta2": {"Vzz_1e21_V_per_m2": -29.1, "asymmetry": 0.72, "isotope": "181Ta", "quadrupole_coupling_size_MHz": 2231, "highest_NQR_line_MHz": 452}, "Ta3": {"Vzz_1e21_V_per_m2": -29.0, "asymmetry": 0.48, "isotope": "181Ta", "quadrupole_coupling_size_MHz": 2225, "highest_NQR_line_MHz": 466}, "Ta4": {"Vzz_1e21_V_per_m2": -28.1, "asymmetry": 0.32, "isotope": "181Ta", "quadrupole_coupling_size_MHz": 2151, "highest_NQR_line_MHz": 456}, "Te1": {"Vzz_1e21_V_per_m2": -50.4, "asymmetry": 0.39}, "Te2": {"Vzz_1e21_V_per_m2": -46.5, "asymmetry": 0.19}, "Te3": {"Vzz_1e21_V_per_m2": -49.9, "asymmetry": 0.01}, "Te4": {"Vzz_1e21_V_per_m2": -50.6, "asymmetry": 0.49}, "Te5": {"Vzz_1e21_V_per_m2": -49.3, "asymmetry": 0.29}, "Te6": {"Vzz_1e21_V_per_m2": -47.9, "asymmetry": 0.19}, "Te7": {"Vzz_1e21_V_per_m2": -50.3, "asymmetry": 0.07}, "Te8": {"Vzz_1e21_V_per_m2": -48.3, "asymmetry": 0.31}, "O1": {"Vzz_1e21_V_per_m2": 11.5, "asymmetry": 0.44, "Vzz_axis": "at 14° to its shortest bond (to Te)", "isotope": "17O", "quadrupole_coupling_size_MHz": 7.14, "highest_NQR_line_MHz": 2.07}, "O2": {"Vzz_1e21_V_per_m2": 10.2, "asymmetry": 0.22, "Vzz_axis": "towards a neighbouring Te", "isotope": "17O", "quadrupole_coupling_size_MHz": 6.32, "highest_NQR_line_MHz": 1.88}, "O3": {"Vzz_1e21_V_per_m2": 10.6, "asymmetry": 0.33, "Vzz_axis": "towards a neighbouring Te", "isotope": "17O", "quadrupole_coupling_size_MHz": 6.58, "highest_NQR_line_MHz": 1.94}, "O4": {"Vzz_1e21_V_per_m2": 10.6, "asymmetry": 0.1, "Vzz_axis": "along its bonds to Ta and Te", "isotope": "17O", "quadrupole_coupling_size_MHz": 6.57, "highest_NQR_line_MHz": 1.97}, "O5": {"Vzz_1e21_V_per_m2": 9.2, "asymmetry": 0.19, "Vzz_axis": "along its bonds to Ta and Te", "isotope": "17O", "quadrupole_coupling_size_MHz": 5.69, "highest_NQR_line_MHz": 1.7}, "O6": {"Vzz_1e21_V_per_m2": -2.1, "asymmetry": 0.67, "Vzz_axis": "at 80° to its shortest bond (to Ta)", "isotope": "17O", "quadrupole_coupling_size_MHz": 1.3, "highest_NQR_line_MHz": 0.364}, "O7": {"Vzz_1e21_V_per_m2": 11.2, "asymmetry": 0.62, "Vzz_axis": "at 21° to its shortest bond (to Te)", "isotope": "17O", "quadrupole_coupling_size_MHz": 6.93, "highest_NQR_line_MHz": 1.95}, "O8": {"Vzz_1e21_V_per_m2": -1.72, "asymmetry": 0.45, "Vzz_axis": "at 86° to its shortest bond (to Ta)", "isotope": "17O", "quadrupole_coupling_size_MHz": 1.07, "highest_NQR_line_MHz": 0.309}, "O9": {"Vzz_1e21_V_per_m2": 9.95, "asymmetry": 0.44, "Vzz_axis": "towards a neighbouring Te", "isotope": "17O", "quadrupole_coupling_size_MHz": 6.16, "highest_NQR_line_MHz": 1.78}, "O10": {"Vzz_1e21_V_per_m2": 10.4, "asymmetry": 0.33, "Vzz_axis": "towards a neighbouring Te", "isotope": "17O", "quadrupole_coupling_size_MHz": 6.47, "highest_NQR_line_MHz": 1.9}, "O11": {"Vzz_1e21_V_per_m2": 9.96, "asymmetry": 0.3, "Vzz_axis": "towards a neighbouring Te", "isotope": "17O", "quadrupole_coupling_size_MHz": 6.17, "highest_NQR_line_MHz": 1.82}, "O12": {"Vzz_1e21_V_per_m2": 10.3, "asymmetry": 0.26, "Vzz_axis": "towards a neighbouring Te", "isotope": "17O", "quadrupole_coupling_size_MHz": 6.36, "highest_NQR_line_MHz": 1.88}, "O13": {"Vzz_1e21_V_per_m2": 11.4, "asymmetry": 0.47, "Vzz_axis": "towards a neighbouring Te", "isotope": "17O", "quadrupole_coupling_size_MHz": 7.06, "highest_NQR_line_MHz": 2.04}, "O14": {"Vzz_1e21_V_per_m2": 11.7, "asymmetry": 0.46, "Vzz_axis": "at 14° to its shortest bond (to Te)", "isotope": "17O", "quadrupole_coupling_size_MHz": 7.24, "highest_NQR_line_MHz": 2.09}, "O15": {"Vzz_1e21_V_per_m2": 9.61, "asymmetry": 0.31, "Vzz_axis": "towards a neighbouring Te", "isotope": "17O", "quadrupole_coupling_size_MHz": 5.95, "highest_NQR_line_MHz": 1.75}, "O16": {"Vzz_1e21_V_per_m2": 10.6, "asymmetry": 0.42, "Vzz_axis": "towards a neighbouring Te", "isotope": "17O", "quadrupole_coupling_size_MHz": 6.56, "highest_NQR_line_MHz": 1.9}, "O17": {"Vzz_1e21_V_per_m2": 11.0, "asymmetry": 0.05, "Vzz_axis": "along its bonds to Ta and Te", "isotope": "17O", "quadrupole_coupling_size_MHz": 6.8, "highest_NQR_line_MHz": 2.04}, "O18": {"Vzz_1e21_V_per_m2": 10.0, "asymmetry": 0.04, "Vzz_axis": "along its bonds to Ta and Te", "isotope": "17O", "quadrupole_coupling_size_MHz": 6.21, "highest_NQR_line_MHz": 1.86}, "O19": {"Vzz_1e21_V_per_m2": -1.47, "asymmetry": 0.75, "Vzz_axis": "at 85° to its shortest bond (to Ta)", "isotope": "17O", "quadrupole_coupling_size_MHz": 0.909, "highest_NQR_line_MHz": 0.25}, "O20": {"Vzz_1e21_V_per_m2": 11.5, "asymmetry": 0.69, "Vzz_axis": "at 22° to its shortest bond (to Te)", "isotope": "17O", "quadrupole_coupling_size_MHz": 7.14, "highest_NQR_line_MHz": 1.99}, "O21": {"Vzz_1e21_V_per_m2": -1.9, "asymmetry": 0.5, "Vzz_axis": "at 84° to its shortest bond (to Ta)", "isotope": "17O", "quadrupole_coupling_size_MHz": 1.17, "highest_NQR_line_MHz": 0.337}, "O22": {"Vzz_1e21_V_per_m2": 10.0, "asymmetry": 0.41, "Vzz_axis": "towards a neighbouring Te", "isotope": "17O", "quadrupole_coupling_size_MHz": 6.2, "highest_NQR_line_MHz": 1.8}, "O23": {"Vzz_1e21_V_per_m2": 10.4, "asymmetry": 0.31, "Vzz_axis": "towards a neighbouring Te", "isotope": "17O", "quadrupole_coupling_size_MHz": 6.44, "highest_NQR_line_MHz": 1.9}, "O24": {"Vzz_1e21_V_per_m2": 10.7, "asymmetry": 0.33, "Vzz_axis": "towards a neighbouring Te", "isotope": "17O", "quadrupole_coupling_size_MHz": 6.61, "highest_NQR_line_MHz": 1.94}, "O25": {"Vzz_1e21_V_per_m2": 9.86, "asymmetry": 0.32, "Vzz_axis": "towards a neighbouring Te", "isotope": "17O", "quadrupole_coupling_size_MHz": 6.1, "highest_NQR_line_MHz": 1.79}, "O26": {"Vzz_1e21_V_per_m2": 11.1, "asymmetry": 0.54, "Vzz_axis": "towards a neighbouring Te", "isotope": "17O", "quadrupole_coupling_size_MHz": 6.88, "highest_NQR_line_MHz": 1.97}}}, "structure": {"cell": {"a": 7.511, "b": 12.795, "c": 12.843, "alpha": 116.21, "beta": 90.13, "gamma": 90.13}, "sites": [["Ta", "2i", 0.1198, 0.2846, 0.4676], ["Ta", "2i", 0.1269, 0.7946, 0.9601], ["Ta", "2i", 0.3734, 0.2054, 0.0461], ["Ta", "2i", 0.3796, 0.7052, 0.5297], ["Te", "2i", 0.0467, 0.2353, 0.7119], ["Te", "2i", 0.123, 0.4663, 0.2977], ["Te", "2i", 0.128, 0.9835, 0.7986], ["Te", "2i", 0.2035, 0.5461, 0.0106], ["Te", "2i", 0.2877, 0.9481, 0.4821], ["Te", "2i", 0.3764, 0.5501, 0.7227], ["Te", "2i", 0.3782, 0.0496, 0.2391], ["Te", "2i", 0.4696, 0.2663, 0.8082], ["O", "2i", 0.0397, 0.5104, 0.1006], ["O", "2i", 0.0599, 0.4254, 0.6203], ["O", "2i", 0.0647, 0.9295, 0.1091], ["O", "2i", 0.1067, 0.3815, 0.384], ["O", "2i", 0.1162, 0.8776, 0.8672], ["O", "2i", 0.1258, 0.2451, 0.0705], ["O", "2i", 0.127, 0.9004, 0.3499], ["O", "2i", 0.128, 0.7506, 0.5613], ["O", "2i", 0.1302, 0.1907, 0.5577], ["O", "2i", 0.1358, 0.7025, 0.0566], ["O", "2i", 0.1888, 0.6405, 0.8217], ["O", "2i", 0.187, 0.1423, 0.329], ["O", "2i", 0.1932, 0.1412, 0.7526], ["O", "2i", 0.2887, 0.3419, 0.7671], ["O", "2i", 0.3151, 0.563, 0.386], ["O", "2i", 0.3218, 0.0636, 0.8971], ["O", "2i", 0.3572, 0.6137, 0.6182], ["O", "2i", 0.3659, 0.117, 0.1348], ["O", "2i", 0.3731, 0.3276, 0.5015], ["O", "2i", 0.3754, 0.5994, 0.1479], ["O", "2i", 0.3756, 0.8291, 0.9931], ["O", "2i", 0.3799, 0.7951, 0.4345], ["O", "2i", 0.3914, 0.3084, 0.9613], ["O", "2i", 0.4326, 0.8498, 0.6765], ["O", "2i", 0.4353, 0.3501, 0.1903], ["O", "2i", 0.4486, 0.9984, 0.4026]], "relaxed_in": "r²SCAN", "starting_structure": "a guess, made by putting other elements into another crystal's structure, and relaxing or resizing it with learned potentials"}, "ground_state": {"method": "r²SCAN", "program": "dft", "energy_above_hull_meV_per_atom": 0, "magnetic_order": "none"}, "notes_on_the_results": {"notes": ["By Löwdin's projections, O1's p orbital along the axis of Vzz holds 1.46 electrons, and the two across it 1.78 each on average; O14's p orbital along the axis of Vzz holds 1.45 electrons, and the two across it 1.79 each on average; O20's p orbital along the axis of Vzz holds 1.45 electrons, and the two across it 1.80 each on average. These counts move charge from anions to cations, so they compare only between sites with like neighbours, and to about 0.03 electron. In our tests such counts followed large changes of a gradient, but not always those of about 10%."]}, "run_times": {"this_property": ["r²SCAN single point with electric field gradients (76 atoms, 45 k-points): 63 s on 16 vCPUs (AMD EPYC).", "r²SCAN single point (76 atoms, 45 k-points): 2.9 min on 16 vCPUs (Intel Xeon).", "Together these used 63 vCPU-minutes."]}}